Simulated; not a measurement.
{"formula": "KMnTeO6", "space_group": "P312", "property": "magnetic ground state among collinear orders", "method": {"name": "r²SCAN", "program": "dft", "known_error": "On insulators without a U in our tests, it told rightly whether a magnet has a net moment or is an antiferromagnet in 124 of 135, missed measured ordered moments by 0.4 μB on average, and gave an order to 9 of 22 that really have none. Its competing phases and elements may have used any of our builds. Put on one zero, their energies agreed within 0.13 meV per atom in nine of ten, but about one magnetic run in fifty ended in another state."}, "notes": ["The moments are spins alone, and a site's is that within a sphere whose radius is about 0.4 of its atom's shortest bond.", "The values with spin–orbit coupling rest on a further run, with no atom moved and the spins started along c. All the others leave it out."], "caution": "Some of these results are doubtful; see the notes after them.", "structure": {"cell": {"a": 5.052, "c": 6.012}, "sites": [["K", "1a", 0, 0, 0], ["Mn", "1d", "1/3", "2/3", 0.5], ["Te", "1f", "2/3", "1/3", 0.5], ["O", "6l", 0.0104, 0.3939, 0.6791]], "relaxed_in": "r²SCAN", "starting_structure": "a calculated one from the Alexandria database"}, "values": {"magnetic_order": "ferromagnetic", "kind_of_order_is_decided_in_this_method": false, "net_moment_μB_per_formula_unit": 2.0, "magnetisation_T": 0.18, "site_moments_μB": {"Mn": 1.94, "O": [0.01, -0.03, -0.11]}, "with_spin_orbit": {"sizes_of_spin_moments_μB": {"Mn": 1.93}, "net_spin_moment_μB_per_formula_unit": 2.0}, "without_it_on_the_same_k_points": {"sizes_of_spin_moments_μB": {"Mn": 1.94}, "net_spin_moment_μB_per_formula_unit": 2.0}, "list_of_orders_from_another_structure_or_filling": [{"order": "parallel spins", "energy_meV_per_magnetic_atom": 0}, {"order": "spins opposed in none of the Mn–Mn pairs at 5.01 Å and all at 6.01 Å", "energy_meV_per_magnetic_atom": 0.1}, {"order": "spins opposed in half of the Mn–Mn pairs at 5.01 Å and none at 6.01 Å", "energy_meV_per_magnetic_atom": 14.2}, {"order": "spins opposed in all of the Mn–Mn pairs at 5.01 Å and all at 6.01 Å", "energy_meV_per_magnetic_atom": 27}]}, "ground_state": {"method": "r²SCAN", "program": "dft", "energy_above_hull_meV_per_atom": 93}, "notes_on_the_results": {"notes": ["By their coarse meshes of k-points, the list's energies can be several meV off.", "The runs in the list of orders had another structure, spin state or filling of the orbitals than the ground state, so their energies don't measure the coupling of its spins.", "The magnetic order is undecided, since the lowest states are too close to rank with confidence. One of them has opposed spins and no net moment, and the values are for another.", "This is the lowest state found from 17 collinear starts. The list's distances and energies, per Mn, are from rougher runs with fewer k-points, on one structure close to the final one. With the two compared states relaxed and with the full k-points, the best other state lies 0.1 meV per Mn higher. The list leaves out further states, from +27 up.", "Parallel spins gain 25 meV per Mn on leaving the crystal's symmetry, under which the electrons share a degenerate level's orbitals equally. That comes from filling some of those orbitals rather than others, together with the distortion, and mostly from the filling if the atoms hardly move.", "A distortion to a lower symmetry strains the crystal by up to 2.1% and shifts atoms by up to 0.07 Å, which is averaged out in the structure that is given. Before that averaging, Mn has 6 O (2 at 1.80, 2 at 1.89 and 2 at 1.90 Å).", "Without a U, the gap in r²SCAN of a compound with moments on an open d shell can be several times too narrow."]}}